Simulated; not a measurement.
{"formula": "ZnSbN", "space_group": "Cm", "property": "band gap", "method": {"name": "HSE06, without phonons or spin–orbit coupling, but for the values that name the coupling", "program": "dft", "known_error": "In our tests HSE06 closed several narrow gaps, of up to 0.3 eV, and an optical one of 0.75 eV. A zero can also be false where the real crystal has a lower symmetry."}, "notes": ["The calculation keeps the crystal's symmetry, so it could miss a gap that needs orbitals or charges to order, or atoms to pair."], "caution": "The crystal's structure or ground state is in some doubt; see the notes after the results.", "structure": {"cell": {"a": 7.867, "b": 3.276, "c": 11.114, "beta": 102.21}, "sites": [["Zn", "2a", 0, 0, 0], ["Zn", "2a", 0.3201, 0, 0.1228], ["Sb", "2a", 0.0753, 0, 0.2567], ["Sb", "2a", 0.2448, 0, 0.8661], ["N", "2a", 0.3815, 0, 0.5638], ["N", "2a", 0.5163, 0, 0.5521]], "relaxed_in": "r²SCAN+rVV10", "starting_structure": "a calculated one from the Alexandria database"}, "values": {"band_gap_eV": 0.0, "band_gap_with_spin_orbit_eV": 0.0}, "ground_state": {"method": "r²SCAN+rVV10", "program": "dft", "energy_above_hull_meV_per_atom": 110, "band_gap_eV": 0.0, "band_gap_with_spin_orbit_eV": 0.0, "magnetic_order": "none"}, "notes_on_the_results": {"notes": ["When HSE06 is made self-consistent with spin–orbit coupling, there is still no gap.", "The remaining notes are on the crystal's structure and ground state.", "The crystal's relaxation moved far from the starting structure."]}, "run_times": {"this_property": ["HSE06 single point with band energies (6 atoms, 120 k-points, bands at 6 k-points): 1.8 min on 16 vCPUs (Intel Xeon).", "r²SCAN+SOC single point with band energies (6 atoms, 200 k-points, with a search for the band edges): 2.1 min on 16 vCPUs (Intel Xeon).", "HSE06+SOC single point with band energies (6 atoms, 120 k-points, bands at 5 k-points): 15 min on 16 vCPUs (AMD EPYC).", "r²SCAN single point (6 atoms, 80 k-points): 17 s on 4 vCPUs (Intel Xeon).", "r²SCAN single point (6 atoms, 768 k-points): 14 s on 16 vCPUs (Intel Xeon).", "r²SCAN single point with band energies (6 atoms, 400 k-points, bands at 446 k-points): 27 s on 16 vCPUs (Intel Xeon).", "Together these used 5.2 vCPU-hours."]}}